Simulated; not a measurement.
{"title": "A matched pair for the selective deposition of Mo: MoCl₅, with triazole as the inhibitor, on TiN(100) and on SiO₂", "precursor": "MoCl₅ [molybdenum pentachloride]", "inhibitor": "triazole [1,2,4-triazole]", "co-reactant": "H₂ [hydrogen]", "series": ["Selective deposition: each precursor, after triazole [1,2,4-triazole], on two surfaces. The first is bare TiN(100), and the second is amorphous SiO₂ with 4.1 OH per nm²", "Selective deposition: MoCl₅ [molybdenum pentachloride], after each inhibitor, on two surfaces. The first is bare TiN(100), and the second is amorphous SiO₂ with 4.1 OH per nm²"], "method": "Plane-wave PAW DFT, on periodic slabs. Learned potentials quenched any glass and proposed the poses and paths, and r²SCAN+rVV10 refined the lowest, so it gives the structures, bond lengths and charges. The other functionals' energies are single points on those structures, with hybrids only where the slab has a gap. A lower pose or path may exist, and only a few sorts of first reaction were searched. On a layer those were up to three sorts at what is left of the surface, and one attack on the inhibitor.", "known_errors": "Such calculations failed our test of whether they predict a measured selectivity. A kinetic rule, which we fixed beforehand, turned their energies into a call of growth on one surface, on the other, or with no selectivity. It was right for 22 of 50 published cases (44%), where always saying “no selectivity” is right for 25. Of the 25 selective cases it got 6 and had 3 backwards, and it called 9 of the other 25 selective. Where all the functionals agreed it was right for 19 of 38. On 24 further cases it got 11, as does that same guess. This tests the slabs, the energies and that rule together, and says nothing of any one energy's accuracy. The simpler comparisons of rates that are given here weren't tested themselves, and neither they nor the methods' agreement should be read as a forecast of whether or where a film grows. Each surface is one small, ideal patch, which is taken to stay as it is. A rate is that of the most reactive site that was found, however scarce, so a face with few such sites can seem as reactive as one with many. Steps, grain boundaries, dirt, later reactions, the precursor's decomposition in the gas and the growth of nuclei are left out, so a ratio of first steps' rates isn't a film's selectivity. This method's transition states missed our check against measurements: r²SCAN+rVV10 put 18 of 19, mostly of small molecules on silicon and metals, lower against the gas than experiments do, and was off by 0.38 eV on average (76% of their mean size, or 3.7 decades in a rate at 250 °C), and rev-vdW-DF2 by 0.30 eV (59%). A second check judged r²SCAN+rVV10's mean errors by pass marks that we fixed beforehand. Its measurements are mostly of small molecules, and its desorptions mostly of weakly bound ones, near 200 K. The 55 free-energy barriers to desorption from metals were 22% off, mostly too high, which passes, but is no better than guessing one value for all (rev-vdW-DF2 was 30% off, mostly too low, and misses). Without Au and Ag r²SCAN+rVV10's error is 32%, which would miss. The 31 on bare oxides and graphite were 18% off, which passes (rev-vdW-DF2 was 29% off, and misses). The 20 prefactors of desorption were 1.5 decades off, mostly too high, which only just passes, but is no better than guessing one value for all. The 16 free-energy barriers to a first reaction on metals were 26% off, mostly too low, which misses (rev-vdW-DF2 was 26% off, mostly too low, and misses). The 14 free-energy barriers to a layer's decomposition on metals were 51% off, mostly too high, which misses, and is no better than guessing one value for all (rev-vdW-DF2 was 50% off, and misses). The worst was four times too high, in a perfect layer that left its fragments no free site, and 3 more layers gave no value. The 10 chances that a precursor reacts at a collision were 4.2 decades off, too high in 8, which misses, and is no better than guessing one value for all (rev-vdW-DF2 was 4.0 decades off, too high in 8, and misses). About half of those references are our estimates from the dose that saturates a face, whereas the calculation is for its best site. The 12 chances that H₂ or CH₄ reacts at a collision with a metal were 1.6 decades off, too high in 12, which passes (rev-vdW-DF2 was 1.0 decades off, too high in 10, and passes). The 43 full layers' densities were 27% off, which misses. On metals the outcome was right for 42 of 43 molecules that react on heating, and 18 of 27 that leave whole, which misses. Another 5 of its slowest cases hadn't ended. No rate was checked for a precursor of Mo, Ru or Hf, on a native oxide, or for any precursor on a layer. The SiO₂ slab isn't in its lowest form. The values here count from the slab as it was prepared, unless they say otherwise.", "definitions": "Energies are electronic ones, in eV, with no zero-point term. A binding energy, a top and a reaction energy count from the surface and the molecule apart, and are negative where they lie lower. A reaction's top is its highest saddle, or what stands in for one, and its products may lie higher still. Its barrier is that top above the whole molecule's bound state, as it's given. No barrier was searched between that state and the gas or a path's start, so the desorption barrier is taken as the binding's size. A reaction's values are those of the site where its path was followed, and its product may lie lower at another. A table of the fastest reaction's rates takes each method's own fastest at each temperature. But on a layer each reaction's way in from the gas was followed too, and gives the top where it's the harder step. A layer's loss counts from the intact layer, with any co-reactant apart. It's that of one of the better-held molecules, so a weaker one may go sooner, and the last ones later. A method that has no value for it is given r²SCAN+rVV10's in the fates. Those and the uptakes are a freshly dosed layer's, before any co-reactant. A star marks what is bound to the surface, and ·H a molecule or ligand that has taken up a hydrogen.", "rates": {"about": "Rates are by transition-state theory, from each named method's energies on r²SCAN+rVV10's structures, with a value for each temperature. The spread is the range of the methods' logarithms. rev-vdW-DF2 and optB88-vdW are close kin, so their agreement shows little. Gases are ideal, with their translation, rigid rotation, symmetry number and spin. Calculated vibrations are r²SCAN+rVV10's harmonic ones, of the whole molecule and of the surface's light atoms that it engages. A small imaginary one counts as real, and any under 50 cm⁻¹ is raised to that. Vibrations from the clean face are r²SCAN+rVV10's harmonic ones for the same sort of state without the inhibitor, so they leave out any entropy that crowding takes. Estimated vibrations come from a rule of ours, which turns a gas's rigid motions into soft vibrations and is fitted to calculated ones, so their prefactors are only typical ones. On 919 calculated states, most of them outside that fit, it misses the free energy's thermal part by 12% on average (about 13-fold in a rate at 280 °C), and by far more with bulky ligands, so it's shifted to match a like calculated state where there is one. Every site is taken to cover 0.2 nm², to match the calculated one, to ignore its neighbours and to trap each molecule that strikes it while it's empty. Desorption follows from that by detailed balance. “At once” marks a constant over kT/h, about 10¹³ s⁻¹, where this theory fails and no spread is given. A reaction's rate is how fast an unreacted site is converted for good, if that were its only reaction. A product can fall back until its by-product leaves, or until a further step uses it up, which is assumed to take a second. Only the time that a site spends unreacted is counted, so a rate can exceed that step's. A reaction with no barrier, whose product lies below the bound molecule, is taken straight from the gas, with no wait as that molecule, so its rate is an upper limit. A layer's group that leaves as a molecule counts as lost only once it's in the gas. An H atom that splits off an arriving molecule on a metal is assumed not to return. The rate includes the wait for a molecule, so it can't exceed the collisions, and methods that all reach that limit may still differ on the barrier. Tunnelling, other conformers and a weakly bound molecule's free gliding are left out, so the spread isn't the whole error. These are single steps on an ideal face, and not rates of growth.", "celsius": [250, 400, 550], "pressures_Pa": {"precursor": 10, "inhibitor": 100, "co-reactant": 100}}, "surfaces": {"TiN(100)": {"is": "bare TiN(100)", "work_function_eV": {"r²SCAN+rVV10": 2.79}}, "SiO₂": {"is": "amorphous SiO₂ with 4.1 OH per nm²", "note": "This is one patch of 1.5 nm² of one glass, whose sites differ from each other and from other patches'. It has strained small rings, and hollows about 5 Å deep.", "slab's_band_edges_from_the_vacuum_eV": {"r²SCAN+rVV10": {"highest_filled": -8.15, "lowest_empty": -1.93}, "HSE06-D3(BJ)": {"highest_filled": -9.09, "lowest_empty": -1.75}}}}, "precursor_on_the_clean_surfaces": {"TiN(100)": {"cell": "1.16 nm², 104 atoms before the gas, 3×3 k-points and 510 eV", "whole_molecule": {"held_by": "4 bonds between its Cl and the face's Ti and 1 bond between its Mo and the face's N", "shortest_distances_Å": {"its Cl to the face's Ti": 2.42, "its Mo to the face's N": 2.23}, "its_most_stretched_bond": "Mo–Cl, by 10%", "bader_charge_of_the_bound_molecule_e": -1.43, "binding_energy_eV": {"r²SCAN+rVV10": -6.57, "rev-vdW-DF2": -5.69, "optB88-vdW": -5.89, "spread": "0.88 eV (13%)"}, "vibrations": "calculated", "desorption": {"log10_prefactor_per_second_at_400_C": 18.9, "log10_rate_constant_per_second": {"r²SCAN+rVV10": [-43.1, -29.3, -20.5], "rev-vdW-DF2": [-34.6, -22.7, -15.1], "optB88-vdW": [-36.6, -24.2, -16.4], "spread": [8.5, 6.6, 5.4]}}}, "fastest_reaction_by_r²SCAN+rVV10_at_400_C": {"equation": "MoCl₅ → MoCl₄* + Cl*", "doubts": ["Some of these results are doubtful; see the notes after them."], "sort": "scission of its Mo–Cl bond", "lengths_at_its_top_Å": {"Mo–Cl, parting": 3.46}, "bader_charge_of_the_gas's_atoms_at_its_end_e": -1.78, "reaction_energy_eV": {"r²SCAN+rVV10": -6.79, "rev-vdW-DF2": -5.97, "optB88-vdW": -6.19, "spread": "0.82 eV (12%)"}, "vibrations": "calculated", "log10_prefactor_per_second_at_400_C": 12.8, "notes_on_the_results": {"doubts": ["By r²SCAN+rVV10 at 400 °C its product mostly falls back, so its rate rests on the assumed further step, and would be higher if that is quicker."]}}}, "SiO₂": {"cell": "1.45 nm², 101 atoms before the gas, 1×1 k-points and 540 eV", "whole_molecule": {"held_by": "1 bond between its Mo and the face's O and 1 hydrogen bond between its Cl and the face's H", "shortest_distances_Å": {"its Mo to the face's O": 2.28, "its Cl to the face's H": 2.11}, "bader_charge_of_the_bound_molecule_e": -0.04, "binding_energy_eV": {"r²SCAN+rVV10": -1.08, "rev-vdW-DF2": -0.9, "optB88-vdW": -1.18, "HSE06-D3(BJ)": -1.15, "spread": "0.28 eV (26%)"}, "vibrations": "calculated", "desorption": {"log10_prefactor_per_second_at_400_C": 17.6, "log10_rate_constant_per_second": {"r²SCAN+rVV10": [8.3, 10.4, 11.7], "rev-vdW-DF2": [10.0, 11.7, 12.8], "optB88-vdW": [7.4, 9.7, 11.1], "HSE06-D3(BJ)": [7.6, 9.9, 11.3], "spread": [2.6, 2.0, 1.7]}}}, "fastest_reaction_by_r²SCAN+rVV10_at_400_C": {"equation": "O–H* + MoCl₅ → O–MoCl₄* + HCl", "doubts": ["Some of these results are doubtful; see the notes after them."], "sort": "exchange of its Cl with the face's O–H", "lengths_at_its_top_Å": {"O–H, parting": 1.83, "H–Cl, forming": 1.31, "Mo–O, forming": 1.96}, "reaction_energy_with_the_by_product_in_the_gas_eV": {"r²SCAN+rVV10": -0.2, "rev-vdW-DF2": -0.15, "optB88-vdW": -0.4, "HSE06-D3(BJ)": -0.35, "spread": "0.25 eV (125%)"}, "the_same_with_the_product_settled_to_a_lower_form_which_the_rates_do_not_use_eV": {"r²SCAN+rVV10": -0.67, "rev-vdW-DF2": -0.5, "optB88-vdW": -0.65, "HSE06-D3(BJ)": -0.72, "spread": "0.22 eV (33%)"}, "desorption_barrier_of_the_by_product_eV": {"r²SCAN+rVV10": 0.34, "rev-vdW-DF2": 0.31, "optB88-vdW": 0.4, "HSE06-D3(BJ)": 0.37, "spread": "0.09 eV (26%)"}, "vibrations": "calculated", "log10_prefactor_per_second_at_400_C": 13.3, "notes_on_the_results": {"doubts": ["Another proposed path, which might be lower, came to nothing in DFT."]}}, "other_reactions": [{"equation": "MoCl₅ → MoCl₄* + Cl*", "no_result": "DFT followed it, but its top, its product or its rate was unsound, so its values are left out. As calculated it wasn't clearly faster than those that are given, though it might be."}]}}, "inhibitor_on_the_clean_surfaces": {"TiN(100)": {"cell": "1.16 nm², 104 atoms before the gas, 3×3 k-points and 510 eV", "whole_molecule": {"held_by": "1 bond between its N and the face's Ti and 1 hydrogen bond between its H and the face's N", "shortest_distances_Å": {"its N to the face's Ti": 2.24, "its H to the face's N": 2.14}, "bader_charge_of_the_bound_molecule_e": -0.03, "binding_energy_eV": {"r²SCAN+rVV10": -1.15, "rev-vdW-DF2": -1.03, "optB88-vdW": -1.11, "spread": "0.12 eV (10%)"}, "vibrations": "calculated", "desorption": {"log10_prefactor_per_second_at_400_C": 16.6, "log10_rate_constant_per_second": {"r²SCAN+rVV10": [6.8, 9.0, 10.4], "rev-vdW-DF2": [7.9, 9.9, 11.1], "optB88-vdW": [7.2, 9.3, 10.6], "spread": [1.1, 0.9, 0.7]}}}, "fastest_reaction_by_r²SCAN+rVV10_at_400_C": {"equation": "triazole → C₂H₂N₃* + H*, by N–H scission, with the H going to the face's N", "doubts": ["Some of these results are doubtful; see the notes after them."], "sort": "scission of its N–H bond at the face's N", "lengths_at_its_top_Å": {"N–H, parting": 1.29, "H–N, forming": 1.3}, "bader_charge_of_the_gas's_atoms_at_its_end_e": -0.37, "reaction_energy_eV": {"r²SCAN+rVV10": -1.38, "rev-vdW-DF2": -1.15, "optB88-vdW": -1.25, "spread": "0.23 eV (17%)"}, "vibrations": "calculated", "log10_prefactor_per_second_at_400_C": 12.9, "notes_on_the_results": {"doubts": ["By r²SCAN+rVV10 at 400 °C its H could return within a second, so its rate holds only if that H is carried off.", "Its reaction energy is that of a lower form of the product, to which no way was calculated."]}}, "other_reactions": [{"equation": "triazole → C₂H₂N₃* + H*, by N–H scission, on the face's metal atoms", "r²SCAN+rVV10": {"reaction_energy_eV": -1.84}}, {"equation": "triazole → C₂H₃N₃*, with its ring open", "r²SCAN+rVV10": {"reaction_energy_eV": -2.09}}]}, "SiO₂": {"cell": "1.45 nm², 101 atoms before the gas, 1×1 k-points and 540 eV", "whole_molecule": {"held_by": "2 hydrogen bonds between its N and the face's H and 1 hydrogen bond between its H and the face's O", "shortest_distances_Å": {"its N to the face's H": 1.81, "its H to the face's O": 1.92}, "bader_charge_of_the_bound_molecule_e": 0.07, "binding_energy_eV": {"r²SCAN+rVV10": -1.26, "rev-vdW-DF2": -1.18, "optB88-vdW": -1.33, "HSE06-D3(BJ)": -1.24, "ωB97M-V": -1.26, "spread": "0.15 eV (12%)"}, "vibrations": "calculated", "desorption": {"log10_prefactor_per_second_at_400_C": 17.1, "log10_rate_constant_per_second": {"r²SCAN+rVV10": [6.2, 8.6, 10.2], "rev-vdW-DF2": [6.9, 9.2, 10.7], "optB88-vdW": [5.4, 8.1, 9.7], "HSE06-D3(BJ)": [6.4, 8.8, 10.3], "ωB97M-V": [6.2, 8.6, 10.2], "spread": [1.5, 1.1, 1.0]}}}, "fastest_reaction_by_r²SCAN+rVV10_at_400_C": {"equation": "OH* + triazole → C₂H₂N₃* + H₂O", "sort": "condensation of its N–H with the face's O–H group", "lengths_at_its_top_Å": {"N–H, parting": 1.01, "Si–O, parting": 1.68, "H–O, forming": 2.32, "Si–N, forming": 2.07}, "reaction_energy_with_the_by_product_in_the_gas_eV": {"r²SCAN+rVV10": 0.5, "rev-vdW-DF2": 0.46, "optB88-vdW": 0.4, "HSE06-D3(BJ)": 0.43, "ωB97M-V": 0.46, "spread": "0.10 eV (20%)"}, "desorption_barrier_of_the_by_product_eV": {"r²SCAN+rVV10": 0.73, "rev-vdW-DF2": 0.71, "optB88-vdW": 0.74, "HSE06-D3(BJ)": 0.73, "ωB97M-V": 0.67, "spread": "0.07 eV (10%)"}, "vibrations": "calculated", "log10_prefactor_per_second_at_400_C": 11.4}, "other_reactions": [{"equation": "triazole → C₂H₂N₃* + H*, by N–H scission, opening one of the face's Si–O bonds", "r²SCAN+rVV10": {"reaction_energy_eV": -0.12}, "notes_on_the_results": {"doubts": ["At 400 °C its product mostly falls back."]}}]}}, "inhibitor_layers": {"TiN(100)": {"form": "a layer of C₂H₂N₃ from triazole, held by N–Ti bonds (triazole → C₂H₂N₃* + ½ H₂)", "molecules_in_the_cell": 10, "molecules_per_nm2": 5.6, "height_Å": 4.1, "bonds_to_the_face": {"N–Ti": {"for_each_molecule": 2.0, "mean_Å": 2.17}}, "share_of_the_face_hidden_from_above": 0.94, "widest_opening_from_above_Å": 1.1, "widest_opening_with_one_missing_Å": 1.8, "energy_of_adding_the_first_eV": {"r²SCAN+rVV10": -2.02, "rev-vdW-DF2": -1.78, "optB88-vdW": -1.92, "spread": "0.24 eV (12%)"}, "loss_by_H₂": {"equation": "C₂H₂N₃* + H₂ → triazole + H*", "doubts": ["Some of these results are doubtful; see the notes after them."], "note": "In r²SCAN+rVV10 its top is crossed far faster than this, and the rate is set by the escape of what leaves.", "reaction_energy_with_the_by_product_adsorbed_eV": {"r²SCAN+rVV10": 0.7, "rev-vdW-DF2": 0.77, "optB88-vdW": 0.8, "spread": "0.10 eV (14%)"}, "reaction_energy_with_the_by_product_in_the_gas_eV": {"r²SCAN+rVV10": 2.0, "rev-vdW-DF2": 1.84, "optB88-vdW": 2.01, "spread": "0.17 eV (8%)"}, "vibrations": "calculated", "log10_rate_per_molecule_per_second": {"r²SCAN+rVV10": [-10.7, -6.4, -3.7], "rev-vdW-DF2": [-9.1, -5.3, -3.1], "optB88-vdW": [-10.8, -6.5, -3.8], "spread": [1.7, 1.2, 0.7]}, "notes_on_the_results": {"doubts": ["The layer is crowded, in that its weakest molecule gains 0.5 eV less than a lone one in r²SCAN+rVV10. Any one molecule's loss can relieve that, so a fast loss may only thin the layer."]}}}, "SiO₂": {"form": "a layer of C₂H₂N₃ from triazole, held by N–Si bonds, in place of some of the face's OH (triazole + OH* → C₂H₂N₃* + H₂O)", "molecules_in_the_cell": 5, "molecules_per_nm2": 3.4, "height_Å": 2.0, "bonds_to_the_face": {"N–Si": {"for_each_molecule": 1.0, "mean_Å": 1.75}}, "hydrogen_bonds": {"the face's O–H to its N": {"for_each_molecule": 0.2, "mean_Å": 1.77}}, "share_of_the_face_hidden_from_above": 0.66, "widest_opening_from_above_Å": 3.5, "widest_opening_with_one_missing_Å": 3.4, "face's_protons_left_in_the_cell": {"O–H": 1}, "energy_of_adding_the_first_eV": {"r²SCAN+rVV10": 0.08, "rev-vdW-DF2": 0.05, "optB88-vdW": -0.01, "HSE06-D3(BJ)": 0.02, "ωB97M-V": 0.09, "spread": "0.10 eV"}, "loss_by_heat": {"equation": "C₂H₂N₃* + H* → triazole", "doubts": ["Some of these results are doubtful; see the notes after them."], "reaction_energy_with_the_by_product_in_the_gas_eV": {"r²SCAN+rVV10": 2.02, "rev-vdW-DF2": 1.86, "optB88-vdW": 2.08, "HSE06-D3(BJ)": 1.97, "ωB97M-V": 2.05, "spread": "0.22 eV (11%)"}, "vibrations": "calculated", "log10_rate_per_molecule_per_second": {"r²SCAN+rVV10": [-1.1, 3.0, 5.5], "rev-vdW-DF2": [0.4, 4.2, 6.5], "optB88-vdW": [-1.7, 2.6, 5.2], "HSE06-D3(BJ)": [-0.6, 3.4, 5.8], "ωB97M-V": [-1.4, 2.8, 5.3], "spread": [2.1, 1.6, 1.3]}, "notes_on_the_results": {"doubts": ["Another proposed path, which might be lower, came to nothing in DFT.", "The step C₂H₂N₃* + H* → triazole uses up a cell's 1 remaining acidic H, so by itself it can take at most 1 of its 5 molecules, and only thins the layer.", "The layer is crowded, in that its weakest molecule gains 0.6 eV less than a lone one in r²SCAN+rVV10. Any one molecule's loss can relieve that, so a fast loss may only thin the layer."]}}, "loss_by_H₂": {"equation": "C₂H₂N₃* + H₂ → triazole + H*", "doubts": ["Some of these results are doubtful; see the notes after them."], "reaction_energy_with_the_by_product_in_the_gas_eV": {"r²SCAN+rVV10": 0.73, "rev-vdW-DF2": 0.61, "optB88-vdW": 0.79, "HSE06-D3(BJ)": 0.6, "ωB97M-V": 0.78, "spread": "0.19 eV (26%)"}, "vibrations": "calculated", "log10_rate_per_molecule_per_second": {"r²SCAN+rVV10": [-9.3, -6.4, -4.7], "rev-vdW-DF2": [-8.8, -6.1, -4.4], "optB88-vdW": [-9.8, -6.8, -5.0], "HSE06-D3(BJ)": [-9.1, -6.3, -4.5], "ωB97M-V": [-11.4, -8.1, -6.0], "spread": [2.6, 2.0, 1.6]}, "notes_on_the_results": {"doubts": ["The layer is crowded, in that its weakest molecule gains 0.6 eV less than a lone one in r²SCAN+rVV10. Any one molecule's loss can relieve that, so a fast loss may only thin the layer."]}}, "notes_on_the_results": {"doubts": ["By r²SCAN+rVV10 this form wouldn't be taken up in 100 s at 100 Pa and then stay for a second, between 100 and 300 °C, so the layer may not form.", "At 200 °C, with the inhibitor at 100 Pa and what it gives off at 0.1 Pa, this layer's free energy is about 1.7 eV a cell above that of a layer of 1 molecule, by r²SCAN+rVV10 and a lone molecule's thermal terms. So it would fill only with more of the inhibitor, or less of that gas."]}}}, "precursor_on_a_full_layer": {"TiN(100)": {"cell": "1.78 nm², with 230 atoms in the slab and its layer, 2×2 k-points and a cutoff of 510 eV", "whole_molecule": {"held_by": "bonding of its Mo to an inhibitor's N", "shortest_distances_Å": {"its Mo to an inhibitor's N": 2.28}, "height_of_its_Mo_above_the_undisturbed_layer's_highest_heavy_atom_Å": 2.2, "bader_charge_of_the_bound_molecule_e": -0.05, "binding_energy_eV": {"r²SCAN+rVV10": -1.31, "rev-vdW-DF2": -1.23, "optB88-vdW": -1.44, "spread": "0.21 eV (16%)"}, "vibrations": "estimated", "desorption": {"log10_prefactor_per_second_at_400_C": 19.3, "log10_rate_constant_per_second": {"r²SCAN+rVV10": [7.4, 10.1, 11.7], "rev-vdW-DF2": [8.2, 10.7, 12.2], "optB88-vdW": [6.3, 9.2, 11.0], "spread": [1.9, 1.5, 1.2]}}}, "fastest_reaction_by_r²SCAN+rVV10_at_400_C": {"equation": "MoCl₅ → MoCl₄* + Cl*", "sort": "scission of its Mo–Cl bond", "lengths_at_its_top_Å": {"Mo–Cl, parting": 4.4}, "reaction_energy_eV": {"r²SCAN+rVV10": -1.4, "rev-vdW-DF2": -0.91, "optB88-vdW": -1.17, "spread": "0.49 eV (35%)"}, "vibrations": "from the clean face and estimated", "log10_prefactor_per_second_at_400_C": 13.2}}, "SiO₂": {"note": "These take the layer as given, though r²SCAN+rVV10 doesn't show it to stay at 250 or 400 or 550 °C.", "cell": "1.45 nm², with 126 atoms in the slab and its layer, 1×1 k-points and a cutoff of 540 eV", "doubts": ["Some of these results are doubtful; see the notes after them."], "not_searched": ["The clean face's reaction MoCl₅ → MoCl₄* + Cl* wasn't searched here."], "whole_molecule": {"held_by": "bonding of its Mo to an inhibitor's N", "shortest_distances_Å": {"its Mo to an inhibitor's N": 2.27}, "height_of_its_Mo_above_the_undisturbed_layer's_highest_heavy_atom_Å": 0.7, "bader_charge_of_the_bound_molecule_e": -0.13, "binding_energy_eV": {"r²SCAN+rVV10": -1.51, "rev-vdW-DF2": -1.34, "optB88-vdW": -1.56, "HSE06-D3(BJ)": -1.52, "spread": "0.22 eV (15%)"}, "vibrations": "estimated", "desorption": {"log10_prefactor_per_second_at_400_C": 18.6, "log10_rate_constant_per_second": {"r²SCAN+rVV10": [4.7, 7.8, 9.8], "rev-vdW-DF2": [6.4, 9.1, 10.8], "optB88-vdW": [4.2, 7.4, 9.5], "HSE06-D3(BJ)": [4.6, 7.7, 9.7], "spread": [2.2, 1.7, 1.3]}}}, "fastest_reaction_by_r²SCAN+rVV10_at_400_C": {"equation": "[C₂H₂N₃]* + MoCl₅ → Cl* + [C₂H₂N₃]MoCl₄, where the inhibitor's group is in square brackets", "sort": "an attack at the N that anchors the inhibitor, with a ligand going to the face's Si", "lengths_at_its_top_Å": {"Mo–Cl, parting": 2.81, "N–Si, parting": 2.65, "Mo–N, forming": 3.09, "Cl–Si, forming": 2.09}, "reaction_energy_with_the_by_product_in_the_gas_eV": {"r²SCAN+rVV10": 0.29, "rev-vdW-DF2": 0.26, "optB88-vdW": 0.39, "HSE06-D3(BJ)": 0.24, "spread": "0.15 eV (52%)"}, "desorption_barrier_of_the_by_product_eV": {"r²SCAN+rVV10": 0.81, "rev-vdW-DF2": 0.71, "optB88-vdW": 1.07, "HSE06-D3(BJ)": 0.86, "spread": "0.36 eV (44%)"}, "vibrations": "calculated and estimated", "log10_prefactor_per_second_at_400_C": 13.2}, "other_reactions": [{"equation": "O–H* + MoCl₅ → O–MoCl₄* + HCl", "r²SCAN+rVV10": {"reaction_energy_with_the_by_product_in_the_gas_eV": 0.86}}], "notes_on_the_results": {"doubts": ["D3's coefficients for Mo switch near these structures, by a step of about 0.09 eV for each such atom, so HSE06-D3(BJ)'s values are less sure."]}}}, "precursor_on_a_layer_with_one_molecule_missing": {"TiN(100)": {"cell": "1.78 nm², with 223 atoms in the slab and its layer, 2×2 k-points and a cutoff of 510 eV", "not_searched": ["No further reaction was searched, since in the learned potential the precursor reacts freely with the face itself."], "whole_molecule": {"held_by": "bonding of its Mo to an inhibitor's N", "shortest_distances_Å": {"its Mo to an inhibitor's N": 2.25}, "height_of_its_Mo_above_the_undisturbed_layer's_highest_heavy_atom_Å": 1.9, "bader_charge_of_the_bound_molecule_e": -0.19, "binding_energy_eV": {"r²SCAN+rVV10": -1.52, "rev-vdW-DF2": -1.34, "optB88-vdW": -1.55, "spread": "0.21 eV (14%)"}, "vibrations": "estimated", "desorption": {"log10_prefactor_per_second_at_400_C": 19.3, "log10_rate_constant_per_second": {"r²SCAN+rVV10": [5.5, 8.6, 10.5], "rev-vdW-DF2": [7.1, 9.9, 11.6], "optB88-vdW": [5.1, 8.3, 10.3], "spread": [2.0, 1.6, 1.3]}}}, "other_reactions": [{"equation": "MoCl₅ → its products* (Mo–Cl parted)", "doubts": ["Some of these results are doubtful; see the notes after them."], "r²SCAN+rVV10": {"reaction_energy_eV": -2.84}, "notes_on_the_results": {"doubts": ["No barrier was found.", "That nothing hinders its way from the gas is the learned potential's finding alone."]}}]}}, "comparison": {"about": "These are calculated steps on ideal slabs, and no forecast of whether or where a film grows, even where the methods agree. A rule that we built on such steps called 22 of 50 published cases of selective deposition rightly (44%), where always saying “no selectivity” gets 25. What follows comes from the same states as the rates above. The precursor's uptake is how often an empty site gains it for at least a second. Where the bound molecule stays that long, every collision is assumed to count, less any that a calculated saddle before that state turns back. Otherwise it's the collisions times the chance of its likeliest reaction that leaves its central atom there. It has a range where a product can fall back or carry that atom off, or where the whole molecule, if it ignored its neighbours, would fill most sites but leaves within a second, as the further step that uses that state up takes a second or no time. Where r²SCAN+rVV10 has a by-product leave within that second, its calculated exit is the further step, and gives no range. By our own criterion the inhibitor stays where a lone molecule takes the layer's form within 100 s at 100 Pa, and then can't return to the gas within a second. A form that loses an H to a metal, or an acidic one to a bare metallic nitride's N or a metal's adsorbed O (whose hop to the metal is assumed), stays instead unless it's over 0.2 eV uphill in free energy, with that H adsorbed or gone as H₂ at 0.1 Pa, and always where we lack the H's energy. The layer is then taken to be complete, unless heat removes one of its molecules, or takes one over the top of a scission on a metal (other than a β hydrogen's), within a second, which may only thin it, and the precursor then has no rate. Nor has it where a form that wouldn't last crosses such a top, or loses one of two fragments other than H, sooner than it returns to the gas. Otherwise, where no form stays the surface is taken to be clean, though a few molecules may still break there, and where only another form does, whose layer wasn't calculated, the precursor has no rate. A layer is full by our own cut-off on what a further molecule gains, and a missing molecule's site is as it was before the inhibitor came. Further bonds, cross-links and reactions of a molecule's leftover ligands are left out, and only a few sorts of loss were searched. A form that has given off a by-product is assumed not to return, though on a hydroxylated oxide it might, by taking a neighbouring OH's proton.", "the_inhibitor's_fate": {"TiN(100)": {"note": "These leave out its decomposition, which has no calculated rate.", "r²SCAN+rVV10": ["stays unless it decomposes", "stays unless it decomposes", "stays unless it decomposes"], "rev-vdW-DF2": ["stays unless it decomposes", "stays unless it decomposes", "stays unless it decomposes"], "optB88-vdW": ["stays unless it decomposes", "stays unless it decomposes", "stays unless it decomposes"]}, "SiO₂": {"r²SCAN+rVV10": ["reacts too slowly to stay", "reacts too slowly to stay", "is thinned by heat"], "rev-vdW-DF2": ["reacts too slowly to stay", "reacts too slowly to stay", "reacts too slowly to stay"], "optB88-vdW": ["reacts too slowly to stay", "is thinned by heat", "is thinned by heat"], "HSE06-D3(BJ)": ["reacts too slowly to stay", "reacts too slowly to stay", "reacts too slowly to stay"], "ωB97M-V": ["reacts too slowly to stay", "reacts too slowly to stay", "reacts too slowly to stay"]}}, "log10_of_the_precursor's_uptake_on_TiN(100)_over_that_on_SiO₂": {"without the inhibitor": {"r²SCAN+rVV10": [1.0, 1.8, 2.2], "rev-vdW-DF2": [2.0, 2.5, 2.8], "optB88-vdW": [0.0, 0.4, 1.0], "spread": [2.0, 2.1, 1.8]}}, "at_400_C": {"the inhibitor": "By r²SCAN+rVV10, on TiN(100) the inhibitor stays unless it decomposes, and on SiO₂ it reacts too slowly to stay. On TiN(100) the layer's form lasts only if the H that it loses is carried off. On TiN(100) no rate is given for the layer's loss by heat. On SiO₂ the inhibitor would react in about 10^2.3 s, so a longer dose or a slightly lower barrier would leave some of it. By optB88-vdW, on SiO₂ it is thinned by heat.", "without the inhibitor": "By r²SCAN+rVV10, on TiN(100) the precursor binds by 6.6 eV and stays, and is assumed to be taken up at every collision, which is an upper limit, as any barrier on its way in is left out. On SiO₂ the precursor is taken up by reacting (O–H* + MoCl₅ → O–MoCl₄* + HCl), at about 10^2 s⁻¹. On SiO₂ that reaction may have an easier way than the one that is given, so the rate may be too low. Its calculated uptake is at least tenfold faster on TiN(100) by r²SCAN+rVV10 and rev-vdW-DF2, but within tenfold on the two by optB88-vdW. It's over 1 s⁻¹ on both by all 3 methods."}}, "run_times": {"about": "Measured hours of all the calculations that this pair draws on, most of which other records share. A card is a GPU.", "programs": ["dft", "dft", "PET-MAD-S 1.6.0", "simple-dftd3 1.7"], "r²SCAN+rVV10": {"core_hours": 1377.17}, "rev-vdW-DF2": {"core_hours": 133.53}, "optB88-vdW": {"core_hours": 186.41}, "HSE06-D3(BJ)": {"core_hours": 73.8, "card_hours": 0.12}, "ωB97M-V": {"core_hours": 80.24, "card_hours": 0.12}, "searches, and other runs": {"core_hours": 576.74, "card_hours": 0.3}}}